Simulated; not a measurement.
{"formula": "Tl2MgMnO6", "space_group": "R3", "property": "refractive index and optical absorption", "method": {"name": "r²SCAN by independent particles, moved to HSE06's gap, without excitons, local fields, phonons or spin–orbit coupling", "program": "dft", "known_error": "We have no test on magnets, and in our tests on 54 other crystals with direct gaps over 1.2 eV, it missed the refractive index measured below the gap by 3% on average."}, "notes": ["In a magnet one shift for all transitions is crude, and those within an ion's own shell, which colour many such crystals, are missing. If p, d or f levels of Tl form a band edge, spin–orbit coupling mixes them, which can brighten a weak or forbidden transition, though not one that parity forbids, and can shrink the spread between polarisations.", "The onsets share the error of HSE06's gap. In our tests on 44 magnetic insulators of 3d metals, HSE06 missed the measured gap, mostly an edge of absorption, by 0.7 eV on average, and was usually too wide.", "The remaining notes are on the crystal's structure and ground state.", "r²SCAN can choose the wrong magnetic order, or give one to a crystal that really has none."], "caution": "Some of these results are doubtful; see the notes after them.", "values": {"refractive_index_at_long_wavelengths": 2.46, "electronic_permittivity": 6.05, "refractive_index_at_589_nm": 2.65, "refractive_index_at_589_nm_by_polarisation": {"across c": 2.71, "along c": 2.52}, "birefringence_at_long_wavelengths": 0.169, "birefringence_at_589_nm": 0.19, "abbe_number": null, "onset_of_direct_absorption_at_1_per_μm_eV": 2.74, "onset_above_band_gap_eV": 0.32, "onset_of_direct_absorption_at_10_per_μm_eV": 3.28, "direct_absorption_at_589_nm_per_μm": 0, "efficiency_of_an_ideal_solar_cell_0.5_μm_thick_by_direct_absorption_percent": 7.6}, "structure": {"cell": {"a": 5.367, "c": 13.566}, "sites": [["Tl", "3a", 0, 0, 0], ["Tl", "3a", 0, 0, 0.4994], ["Mg", "3a", 0, 0, 0.233], ["Mn", "3a", 0, 0, 0.7295], ["O", "9b", 0.0098, 0.6055, 0.4713], ["O", "9b", 0.0777, 0.3609, 0.3102]], "relaxed_in": "r²SCAN", "starting_structure": "a calculated one from the Alexandria database"}, "ground_state": {"method": "r²SCAN", "program": "dft", "energy_above_hull_meV_per_atom": 33, "magnetic_order": "antiferromagnetic"}, "notes_on_the_results": {"notes": ["Every transition is moved up by 0.91 eV, which makes the least direct gap 2.43 eV, as in HSE06. That is also its band gap.", "The transition across r²SCAN's least direct gap is weak: its Kane energy 2|p|²/m is 0.05 eV, as a mean over polarisations (0.07 across c and 0.00 along c). That is summed over the 2 transitions within about 0.03 eV of the lowest. The first transition at that point whose mean Kane energy is 1 eV or more lies 0.55 eV higher.", "Direct absorption that is under 1 per μm, but can still matter in a thick piece, begins at the least direct gap of 2.43 eV.", "Some polarisation reaches 1 per μm at 2.70 eV, and at 2.84 eV all of them do, a spread of 0.14 eV. By axis, it is first reached at 2.82 eV across c and 2.70 eV along c.", "Up to 9 eV, the mean ε₂, smoothed by 0.1 eV, has a peak of 8.1 at 4.2 eV.", "The mean index rises by 0.1930 from 656 to 486 nm, for an Abbe number of 8.5, which doesn't count, since the crystal absorbs at or near those wavelengths.", "Sunlight (AM1.5G) offers 7.2 mA/cm² above the band gap of 2.43 eV, of which a film 500 nm thick on a mirror, with no reflection at its front, absorbs 3.9. With only the radiative loss of a perfect absorber with that gap, a film's efficiency would be 7.6%.", "The order of its spins splits polarisations that the given structure makes alike, so the spread of the onsets is unsure, and the birefringence may owe something to that order.", "The remaining notes are on the crystal's structure and ground state.", "Without a U, the gap in r²SCAN of a compound with moments on an open d shell can be several times too narrow."]}, "run_times": {"this_property": ["HSE06 single point (20 atoms, 32 k-points, spin-polarised): 61 s on 16 vCPUs (Intel Xeon).", "r²SCAN single point with independent-particle optics (20 atoms, 216 k-points, 150 bands, k·p interpolation between the k-points, spin-polarised): 97 s on 16 vCPUs (AMD EPYC).", "r²SCAN single point with independent-particle optics (20 atoms, 216 k-points, 1 k-point for the optics, 38 empty bands, spin-polarised): 71 s on 16 vCPUs (AMD EPYC).", "Together these used 61 vCPU-minutes."]}}